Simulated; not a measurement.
{"subject": "3C-SiC with Tl on 1.56% of the Si sites (7.6×10²⁰ cm⁻³)", "series": ["Dopants on 1.56% of the Si sites of 3C-SiC (7.6×10²⁰ cm⁻³)", "Tl on Si in 3C-SiC"], "host": {"name": "3C-SiC", "space_group": "F-43m", "conventional_vectors_ang": {"a": [4.357, 0.0, 0.0], "b": [0.0, 0.0, 4.357], "c": [0.0, -4.357, 0.0]}, "about": "Its lattice was relaxed beforehand in our DFT code, with r²SCAN.", "conduction_edge_at": "X", "valence_edge_at": "Γ"}, "cell": {"about": "One neutral dopant in a periodic cell with the undoped lattice, so the dopants form an ordered array, all of them substitutional, with no pairs, clusters or compensating defects. It doesn't show whether so much can be dissolved, or how much of it would be active in a real sample. In particular, one neutral dopant can't form a negative DX centre by taking another's electron.", "formula": "Si63C64Tl", "nearest_dopants_apart_ang": 12.3, "vectors_ang": [[0.0, 8.713, 8.713], [8.713, 0.0, 8.713], [8.713, 8.713, 0.0]]}, "structure": {"method": "r²SCAN in VASP 6.6.1 (our patched build), on a k-mesh of 3×3×3, through Γ, with our own optimiser. PBEsol first relaxed 6 starts with no symmetry in a cell of 64 atoms: the dopant on its site, with its neighbours moved out or in, with a bond broken in either of two ways, and shaken. r²SCAN then relaxed the lowest few there, each with the symmetry that it nearly had, and the best once more with no symmetry and a bond stretched. The lowest, and up to three others that might be lower at this concentration, were then relaxed in this cell. A form with less symmetry is taken only if it's lower by about 0.03 eV. In r²SCAN, a dopant whose valence differs from the replaced atom's began with a moment, and unless one is given lost it, or was lower without it. A hybrid's own relaxation, which wasn't run, might trap a carrier that this leaves free.", "site": "Si site, beside 4 C", "point_group": "-43m", "keeps_the_site's_symmetry": true, "dopant's_move_ang": 0.0, "bonds_ang": ["C 2.164", "C 2.164", "C 2.164", "C 2.164"], "moment_bohr_magnetons": 0.98, "the_replaced_atom's_bonds_ang": ["C 1.887", "C 1.887", "C 1.887", "C 1.887"], "atoms_near_the_dopant_ang": ["Tl 0.000 0.000 0.000", "C 1.250 -1.250 -1.250", "C 1.250 1.250 1.250", "C -1.250 -1.250 1.250", "C -1.250 1.250 -1.250", "Si 2.209 2.209 0.009", "Si -2.209 -2.209 0.009", "Si 2.209 0.009 2.209", "Si -0.009 -2.209 2.209", "Si -2.209 0.009 -2.209", "Si -0.009 2.209 -2.209", "Si 0.009 2.209 2.209", "Si -2.209 -0.009 2.209", "Si -2.209 2.209 -0.009", "Si 0.009 -2.209 -2.209", "Si 2.209 -0.009 -2.209", "Si 2.209 -2.209 -0.009", "C 3.267 1.089 -1.089", "C -1.089 -3.267 -1.089", "C 3.267 -1.089 1.089", "C 1.089 -3.267 1.089", "C -1.089 -1.089 -3.267", "C 1.089 1.089 -3.267", "C 1.089 -1.089 3.267", "C 1.089 3.267 -1.089", "C -3.267 -1.089 -1.089", "C -1.089 1.089 3.267", "C -1.089 3.267 1.089", "C -3.267 1.089 1.089"]}, "lattice_strain": {"method": "r²SCAN in VASP 6.6.1 (our patched build): the doped cell's stress, less the undoped cell's and corrected for the plane waves' cutoff and the forces left on its atoms, over the host's stiffness. This is the strain that would free the cell, to first order, averaged over the dopant's orientations. It includes the free carriers' own effect. The bands below are at the undoped lattice, and the gap's further change is the undoped host's under this strain, in r²SCAN.", "known_error": "Against measured lattices, for 17 dopants in Si, Ge, diamond, GaAs, GaSb and two oxides, the median error in the strain over the dopants' density was 0.25 Å³, or 9%, with every sign right, which passed our check. In those oxides, Nb's in SrTiO₃ was 1% too large, and Sn's in In₂O₃ 37% too small. It has no layered host.", "mean_linear_strain_percent": 0.308, "linear_strain_over_the_dopants'_density_ang3": 4.08, "gap's_further_change_eV": 0.006}, "bands": {"method": "Each method is a self-consistent run in VASP 6.6.1 (our patched build) on the structure above, with a Gaussian smearing of 0.08 eV and no spin–orbit coupling. Our own script unfolds its orbitals by projecting them on the host's Bloch states. A doped cell's band edge is where most of the weight of the host's edge state has gone, so the dopant's own states may lie in the gap beyond it. Where the dopant splits degenerate states, an edge or valley is the mean of those that fold onto one k-point of the cell. Changes are from the same cell with no dopant, and an edge's own shift is against the mean potential at the cores of the host's atoms beyond the dopant's neighbours. A share on an atom is that of the weight within all the atoms' spheres. Carriers count as free where over half of their orbital (or 35%, if that gives a whole number of them) lies on the host's few states nearest the edge, or nearly all on its nearest dozen, and the edge itself holds some. Two filled orbitals that share one such state evenly count as one. The plane waves reach 430 eV, with the PAW files C_GW, Si_GW and Tl_d_GW. Levels are from the doped cell's valence edge, and their ranges are over the k-points that were run. The dopant's own are the states with over a quarter of their weight on it, within the energies that were looked at. For these levels, an edge that isn't well defined is taken as the undoped cell's, aligned by the potential at the cores, or, in a cell with no free carriers or partly filled band, as its lowest empty level, if that is higher.", "known_error": "Which of a dopant's carriers are bound, and its own levels, weren't checked against measurements, and one dopant in a cell can't be a mixture of charge states. Mo on 6.25% of In₂O₃'s In sites has no free electrons here in HSE06, though measured Mo-doped films have 2 to 5×10²⁰ cm⁻³. In our tests on F in ZnO and Al in Si, a cutoff of 620 eV with finer grids moved the meta-GGAs' change of gap, Fermi level and mass by at most 1%. For Al in 54 atoms of Si, a finer k-mesh moved HSE06's by 3%, 1% and under 1%. The array's shape matters. For 147 dopants in two shapes of cell, scaled to one concentration, r²SCAN's change of gap differed by a median of 0.012 eV (28% of it), and for one in ten by over 0.04 eV, or more than its own size.", "r²SCAN, a meta-GGA": {"k_mesh": "6×6×6, through Γ", "spin": "It was started with a moment, and the array's moments are all parallel. An edge's level is the two spins' mean.", "outcome": "The dopant mixes so strongly with the host's valence band that its holes are neither clearly free nor clearly bound, so they are given no number, Fermi level or mass.", "moment_bohr_magnetons": {"cell": 0.97, "in_the_dopant's_sphere": 0.07, "in_its_neighbours'": 0.27}, "undoped_gap_eV": 1.72, "conduction_edge": {"shift_eV": 0.076, "weight_kept_percent": 96, "on_the_dopant_percent": 1.4, "minority_spin_over_majority_eV": 0.005}, "valence_edge": {"note": "It isn't well defined, since the dopant spreads its weight over levels that lie well apart.", "split_in_the_majority_spin_between": [{"shift_eV": -0.184, "weight_percent": 50}, {"shift_eV": 0.191, "weight_percent": 47}]}, "impurity_bands_in_the_gap": [{"spin": "majority", "mean_eV": 0.09, "range_eV": [-0.05, 0.19], "filled_percent": 99, "on_the_dopant_percent": 11, "on_its_neighbours_percent": 27, "can_hold_electrons": 2}, {"spin": "minority", "mean_eV": 0.27, "range_eV": [0.14, 0.37], "filled_percent": 52, "on_the_dopant_percent": 14, "on_its_neighbours_percent": 31, "can_hold_electrons": 2}], "energies_looked_at_eV": [-1.3, 5.3]}, "TASK, a meta-GGA made for band gaps": {"k_mesh": "6×6×6, through Γ", "spin": "It was started with a moment, and the array's moments are all parallel. An edge's level is the two spins' mean.", "outcome": "The dopant mixes so strongly with the host's valence band that its holes are neither clearly free nor clearly bound, so they are given no number, Fermi level or mass.", "moment_bohr_magnetons": {"cell": 0.97, "in_the_dopant's_sphere": 0.07, "in_its_neighbours'": 0.28}, "undoped_gap_eV": 1.99, "conduction_edge": {"shift_eV": 0.082, "weight_kept_percent": 96, "on_the_dopant_percent": 1.4, "minority_spin_over_majority_eV": 0.003}, "valence_edge": {"note": "It isn't well defined, since the dopant spreads its weight over levels that lie well apart.", "split_in_the_majority_spin_between": [{"shift_eV": -0.196, "weight_percent": 49}, {"shift_eV": 0.199, "weight_percent": 47}]}, "impurity_bands_in_the_gap": [{"spin": "majority", "mean_eV": 0.09, "range_eV": [-0.05, 0.2], "filled_percent": 99, "on_the_dopant_percent": 11, "on_its_neighbours_percent": 27, "can_hold_electrons": 2}, {"spin": "minority", "mean_eV": 0.27, "range_eV": [0.14, 0.38], "filled_percent": 52, "on_the_dopant_percent": 14, "on_its_neighbours_percent": 31, "can_hold_electrons": 2}], "energies_looked_at_eV": [-1.3, 5.6]}, "LAK, a meta-GGA made for gaps and bonding": {"k_mesh": "6×6×6, through Γ", "spin": "It was started with a moment, and the array's moments are all parallel. An edge's level is the two spins' mean.", "outcome": "It gives no free carriers to the host's bands. The Fermi level lies in a partly filled band of the dopant's own making.", "moment_bohr_magnetons": {"cell": 0.99, "in_the_dopant's_sphere": 0.08, "in_its_neighbours'": 0.29}, "undoped_gap_eV": 2.134, "conduction_edge": {"shift_eV": 0.067, "weight_kept_percent": 97, "on_the_dopant_percent": 1.4, "minority_spin_over_majority_eV": 0.001}, "valence_edge": {"note": "It isn't well defined, since the dopant spreads its weight over levels that lie well apart.", "split_in_the_majority_spin_between": [{"shift_eV": -0.173, "weight_percent": 56}, {"shift_eV": 0.236, "weight_percent": 41}]}, "impurity_bands_in_the_gap": [{"spin": "majority", "mean_eV": 0.14, "range_eV": [0.01, 0.24], "filled_percent": 100, "on_the_dopant_percent": 13, "on_its_neighbours_percent": 29, "can_hold_electrons": 2}, {"spin": "minority", "mean_eV": 0.34, "range_eV": [0.23, 0.44], "filled_percent": 51, "on_the_dopant_percent": 15, "on_its_neighbours_percent": 33, "can_hold_electrons": 2}], "energies_looked_at_eV": [-1.3, 5.7]}, "no_result": {"HSE06": "It wasn't run in this cell."}}, "run_times": ["PBEsol relaxation of a doped cell in VASP, 6 runs (64 atoms): 113 to 283 s each on 8 vCPUs (AMD EPYC, Intel Xeon).", "r²SCAN relaxation of a doped cell in VASP (64 atoms): 608 s on 16 vCPUs (Intel Xeon).", "r²SCAN relaxation of a doped cell in VASP, 2 runs (64 to 128 atoms): 816 to 1,392 s each on 32 vCPUs (AMD EPYC, Intel Xeon).", "r²SCAN stress of the doped cell in VASP (128 atoms): 5,263 s on 32 vCPUs (AMD EPYC).", "r²SCAN stress of the undoped cell in VASP (128 atoms): 2,043 s on 32 vCPUs (AMD EPYC).", "r²SCAN bands of the doped cell in VASP (128 atoms): 3,150 s on 32 vCPUs (Intel Xeon).", "r²SCAN bands of the undoped cell in VASP (128 atoms): 2,183 s on 32 vCPUs (AMD EPYC).", "TASK bands of the doped cell in VASP (128 atoms): 4,062 s on 32 vCPUs (Intel Xeon).", "TASK bands of the undoped cell in VASP (128 atoms): 1,496 s on 32 vCPUs (Intel Xeon).", "LAK bands of the doped cell in VASP (128 atoms): 1,949 s on 32 vCPUs (AMD EPYC).", "LAK bands of the undoped cell in VASP (128 atoms): 1,936 s on 32 vCPUs (AMD EPYC)."]}